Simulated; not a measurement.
{"formula": "NdIBr2", "space_group": "C2/m", "property": "effective masses", "method": {"name": "r²SCAN+rVV10 without spin–orbit coupling or phonons, as the bare bands' conductivity masses, averaged over each edge's carriers at 300 K", "program": "Our DFT code and BoltzTraP2 26.3.1", "known_error": "We have no test with 4f electrons in the core, and in our tests against HSE06 with spin–orbit coupling, r²SCAN's mean masses were 8% off for the electrons of 12 semiconductors and 13% off for the holes of nine, which were mostly too light."}, "notes": ["The layers lie in the ab plane.", "A carrier's mass is the harmonic mean over directions.", "The distance to the next band is the least at one k-point, among the states within 0.1 eV of the edge.", "Spin–orbit coupling on its heavy atoms can change the masses markedly.", "Real 4f levels, which are left out, can lie within the gap, and then take the place of a band edge.", "Coordinates of k are in the reciprocal axes of the conventional cell.", "The remaining notes are on the crystal's structure and ground state.", "Nd is calculated as trivalent, with its 4f electrons held in the core, so their moment and levels are left out. Its PAW file is pslibrary's, regenerated with an added f projector that was set by agreement with VASP.", "The gap in r²SCAN+rVV10 is usually too narrow, but the 4f levels that are left out, above all Pr's and Tb's, can really lie inside a wide gap, and make the real one narrower still.", "With spin–orbit coupling a gap in r²SCAN+rVV10 is usually too narrow, so it needn't be nearer the real one than the gap without.", "The ground state's values with spin–orbit coupling are our DFT code's without it, plus the changes that VASP finds in r²SCAN, since our DFT code can't add it with our PAW files that hold 4f electrons in the core."], "caution": "The crystal's structure or ground state is in some doubt; see the notes after the results.", "structure": {"cell": {"a": 7.344, "b": 13.394, "c": 6.919, "beta": 107.78}, "sites": [["Nd", "4g", 0, 0.1676, 0], ["I", "4i", 0.2393, 0, 0.2748], ["Br", "8j", 0.2523, 0.182, 0.7519]], "relaxed_in": "r²SCAN+rVV10", "starting_structure": "a calculated one, made by putting other elements into a structure from the Materials Project or the Crystallography Open Database and relaxing it with the learned potential PET-OMat"}, "values": {"electron_mass_mₑ": 0.91, "electron_masses_by_direction_mₑ": {"along [101]": 0.66, "along b": 0.73, "at 4° from [10−1]": 2.5}, "electron_mass_within_layers_mₑ": 0.91, "electron_density_of_states_mass_mₑ": 1.0, "effective_density_of_conduction_states_at_300_K_per_cm3": 2.5e+19, "conduction_bottom_at": "zone-boundary point k = (0, 1, 0)", "distance_to_the_next_conduction_band_eV": 0.35, "hole_mass_mₑ": 1.1, "hole_masses_by_direction_mₑ": {"at 2° from [101]": 0.51, "along b": 1.8, "at 2° from [10−1]": 4.4}, "hole_mass_within_layers_mₑ": 1.4, "hole_density_of_states_mass_mₑ": 1.4, "effective_density_of_valence_states_at_300_K_per_cm3": 4.2e+19, "valence_top_at": "Γ", "distance_to_the_next_valence_band_eV": 0.1}, "ground_state": {"method": "r²SCAN+rVV10", "program": "our DFT code", "energy_above_hull_meV_per_atom": 72, "magnetic_order_without_4f_moments": "none"}, "notes_on_the_results": {"notes": ["The remaining notes are on the crystal's structure and ground state.", "The ground state's band edges weren't searched for again with spin–orbit coupling, so its gap with that may be too wide."]}, "run_times": {"this_property": ["Our DFT code, r²SCAN+rVV10 single point with band energies, 5 runs (8 atoms, 30 k-points): from 4 s (bands at 63 k-points) to 15 s (bands at 320 k-points) on 16 vCPUs, summing to 52 s.", "BoltzTraP2, band interpolation and Boltzmann transport (8 atoms, 6 bands, 579 irreducible k-points): 9 s on 4 vCPUs (AMD EPYC).", "Together these used 14 vCPU-minutes."]}}